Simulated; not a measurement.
{"formula": "Ni(SCN)2", "space_group": "C2/m", "property": "refractive index and optical absorption", "method": {"name": "r²SCAN+rVV10 by independent particles, moved to HSE06's gap, without excitons, local fields, phonons or spin–orbit coupling", "program": "dft", "known_error": "We have no test on magnets, and in our tests on 54 other crystals with direct gaps over 1.2 eV, it missed the refractive index measured below the gap by 3% on average."}, "notes": ["In a magnet one shift for all transitions is crude, and those within an ion's own shell, which colour many such crystals, are missing. Local fields would lower the index and the absorption most for light polarised perpendicular to its layers. In our tests on four layered semiconductors, that index less the one within the layers was 0.2 to 0.6 too high, so a large birefringence may be half the real one, and a small one many times too small or of the wrong sign.", "HSE06 can open a false gap in a magnetic chalcogenide, pnictide or intermetallic compound of V, Cr, Fe, Co or Ni that is really a metal, or make a real gap far too wide: in one of our tests three times the measured one.", "The onsets share the error of HSE06's gap. In our tests on 44 magnetic insulators of 3d metals, HSE06 missed the measured gap, mostly an edge of absorption, by 0.7 eV on average, and was usually too wide.", "The remaining notes are on the crystal's structure and ground state.", "Without a U, the gap in r²SCAN+rVV10 of a compound with moments on an open d shell can be several times too narrow.", "r²SCAN+rVV10 can choose the wrong magnetic order, or give one to a crystal that really has none."], "structure": {"cell": {"a": 10.399, "b": 3.607, "c": 6.087, "beta": 106.73}, "sites": [["Ni", "2a", 0, 0, 0], ["C", "4i", 0.2347, 0, 0.7869], ["N", "4i", 0.1327, 0, 0.8304], ["S", "4i", 0.3812, 0, 0.7349]], "relaxed_in": "r²SCAN+rVV10", "starting_structure": "a measured one from the Crystallography Open Database"}, "values": {"refractive_index_at_long_wavelengths": 2.15, "electronic_permittivity": 4.63, "refractive_index_at_589_nm": 2.26, "refractive_index_at_589_nm_by_polarisation": {"nearly perpendicular to the ab plane": 1.96, "along b": 2.09, "at 3° from a": 2.67}, "birefringence_at_long_wavelengths": 0.632, "birefringence_at_589_nm": 0.709, "abbe_number": 13, "onset_of_direct_absorption_at_1_per_μm_eV": 3.2, "onset_above_band_gap_eV": 0.25, "onset_of_direct_absorption_at_10_per_μm_eV": 3.53, "direct_absorption_at_589_nm_per_μm": 0, "efficiency_of_an_ideal_solar_cell_0.5_μm_thick_by_direct_absorption_percent": 2.5}, "ground_state": {"method": "r²SCAN+rVV10", "program": "dft", "energy_above_hull_meV_per_atom": 313, "magnetic_order": "antiferromagnetic"}, "notes_on_the_results": {"notes": ["Every transition is moved up by 1.41 eV, which makes the least direct gap 3.18 eV, as in HSE06. The band gap in HSE06 is 2.95 eV, and without phonons nothing is absorbed between the two.", "The transition across r²SCAN+rVV10's least direct gap is forbidden or nearly so: its Kane energy 2|p|²/m is under 0.01 eV. The first transition at that point whose mean Kane energy is 1 eV or more lies 2.96 eV higher.", "Some polarisation reaches 1 per μm at 3.18 eV, and at 3.53 eV all of them do, a spread of 0.34 eV. The first polarisation lies at 45° from c and the last at 21° from c, 66° apart.", "Up to 10 eV, the mean ε₂, smoothed, has peaks of 4.3 at 3.7 eV, 3.0 at 4.3 eV and 8.1 at 7.1 eV.", "Sunlight (AM1.5G) offers 2.1 mA/cm² above the band gap of 2.95 eV, of which a film 500 nm thick on a mirror, with no reflection at its front, absorbs 1.0 by direct transitions. With only the radiative loss of a perfect absorber with that gap, a film's efficiency would be 2.5%."]}, "run_times": {"this_property": ["HSE06 single point with band energies (14 atoms, 36 k-points, bands at 7 k-points, spin-polarised): 26 s on 16 vCPUs (AMD EPYC).", "r²SCAN+rVV10 single point with independent-particle optics, 2 runs (14 atoms, 180 k-points, spin-polarised): 53 s (1 k-point for the optics, 32 empty bands) and 2.6 min (56 empty bands) on 16 vCPUs (AMD EPYC).", "Together these used 63 vCPU-minutes."]}}